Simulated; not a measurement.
{"formula": "La3Pd2Cu4", "space_group": "C2/m", "property": "optical response and colour of a metal", "method": {"name": "r²SCAN", "program": "dft", "known_error": "In our tests on 21 metals, its reflectance near 633 nm missed the measured one by 4 percentage points in the median, but by 19 to 28 in copper, TiN and AuAl₂, and in an earlier test by 38 in VN."}, "notes": ["The spectrum is that of independent particles, without local fields or spin–orbit coupling. The free electrons' damping isn't calculated, but taken as 0.1 eV. The transitions between bands are smeared by 0.1 eV, and their lifetimes, which would smooth peaks and dips, are left out.", "A reflectance is a flat surface's at normal incidence, and the colour is that of its mirror reflection in daylight. They and ε are means over polarisations. The film is free-standing and has that mean ε, and the sunlight is AM1.5G. The sphere is far smaller than the wavelength, and a value for a range is a mean over photon energy. The dip is the lowest clear local minimum from 390 to 750 nm, and its place is only rough.", "r²SCAN puts the filled d bands of Cu too high, so any transitions from them begin too low, in a true metal by some tenths of an eV. r²SCAN misplaces the f levels of La, so the transitions from or to them are unreliable.", "The lowest plasmon is taken as the first energy at which ε₁ rises through zero with an ε₂ under 2, or under 5 if that zero is sharp. The strongest peak of energy loss can lie far higher. Over 8 eV ε₁ often grazes zero, so the plasmon can be many eV wide, and another zero could have counted. Its energy hasn't been tested against measurement."], "values": {"unscreened_plasma_energy_of_free_electrons_eV": 4.1, "least_unscreened_plasma_energy_over_polarisations_eV": 3.49, "polarisation_of_plasmon_and_onset": "in the direction in which the crystal conducts best", "lowest_plasmon_eV": 11.11, "interband_onset_eV": null, "reflectance_percent": {"450 nm": 50, "550 nm": 46, "633 nm": 44, "650 nm": 49}, "permittivity_at_633_nm": {"ε1": -1.2, "ε2": 9.1}, "dip_in_reflectance": {"wavelength_nm": 600, "reflectance_percent": 41}, "interband_ε2": {"0.5 eV": 43, "0.75 eV": 42, "1 eV": 38, "1.25 eV": 29, "1.5 eV": 18, "2 eV": 9.2, "3 eV": 12, "5 eV": 5.8}, "plasmonic_quality_−ε1/ε2_at_633_nm": 0.14, "colour_CIELAB": {"L*": 73, "a*": -2, "b*": -4, "C*": 5}, "sunlight_absorbed_by_an_opaque_piece_percent": 41, "daylight_through_a_10_nm_film_percent": 34, "width_of_hyperbolic_range_eV": 0.0, "absorption_of_a_small_sphere_in_water_um2_per_um3": {"400 to 700 nm": 20, "700 to 1350 nm": 5.9}, "mean_interband_ε2_from_800_to_2500_nm": 34}, "structure": {"cell": {"a": 10.925, "b": 4.299, "c": 8.555, "beta": 107.65}, "sites": [["La", "2a", 0, 0, 0], ["La", "4i", 0.3306, 0, 0.3357], ["Pd", "4i", 0.3885, 0, 0.7274], ["Cu", "4i", 0.0486, 0, 0.391], ["Cu", "4i", 0.2736, 0, 0.9493]], "relaxed_in": "r²SCAN", "starting_structure": "a calculated one from the Alexandria database"}, "ground_state": {"method": "r²SCAN", "program": "dft", "energy_above_hull_meV_per_atom": 13, "magnetic_order": "none"}, "notes_on_the_results": {"notes": ["The free electrons' plasma energy is 4.10 eV (4.4 at 26° from c, 4.3 along b and 3.5 at 43° from a). The plasmon is given for light polarised in the direction in which the crystal conducts best. That polarisation's ε₁ first rises through zero at 2.03 eV, but with an ε₂ of 9.8 that is too damped to count as a plasmon. The lowest zero that is sharp, or has little loss, is the plasmon at 11.11 eV.", "Up to 8 eV, the mean ε₂ of the transitions between bands has local peaks of 14 at 2.4 eV and 5.5 at 6.0 eV. For light polarised in the direction in which the crystal conducts best, the ε₂ of the transitions between bands is already over 1 at 0.3 eV, the lowest energy that is looked at, so no onset is given. A clear window, in which it stays under 1 just above the plasmon, is looked for only where the plasmon lies under 5 eV.", "At 633 nm, by axis, ε is −3.0 + 9.4i along b, −2.0 + 8.8i at 24° from c and 1.3 + 9.1i at 42° from a. Depending on the polarisation, the reflectance runs from 38 to 49%, a contrast of 11 points.", "Between 0.5 and 5 eV, a small sphere of it in water absorbs with its most prominent peak at 1.92 eV, where its cross-section for each volume is 22 μm² per μm³ and ε is −3.2 + 8.5i for the polarisation that absorbs most. By 5 eV that cross-section has risen further, to 92. The sphere's plasmon needs ε₁ near −3.5 and a small ε₂.", "From 2.30 eV to 3.43 eV, ε₁ is negative for one polarisation and positive for another, and that is the widest of several such stretches. But to count as hyperbolic it has to be larger in size than ε₂ in both, and no such range is 0.05 eV wide. Within that stretch it comes nearest at 2.72 eV, where ε is −4.4 + 13i along b and 4.3 + 13i at 45° from a."]}, "run_times": {"this_property": ["r²SCAN single point with independent-particle optics (9 atoms, 375 k-points, 176 bands, k·p interpolation between the k-points): 77 s on 16 vCPUs (AMD EPYC)."]}}